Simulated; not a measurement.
{"formula": "Bi2Se3", "space_group": "R-3m", "property": "a dopant's or impurity's charge states, levels and formation energy", "of": {"defect": "Sb on Bi's site"}, "series": ["Guests on Bi's site in Bi2Se3 (R-3m)", "Sb on Bi's site in different crystals"], "results": {"r²SCAN+rVV10": {"method": {"name": "r²SCAN+rVV10 supercell at one k-point, searched from several starting structures in PBEsol, corrected for its size, and set against HSE06's band edges, with the energies of the states that are stable or nearly so from a larger supercell of 95 atoms at four k-points", "program": "VASP 6.6.1 for the supercells and the alignment of the band edges, and our DFT code for the host's permittivities, gap in HSE06 and competing phases, with our own scripts for the search, the relaxations and the size correction", "known_error": "As it's run here, against 16 measured levels of s and p elements on a site (12 in Si or Ge), this method was 0.09 eV off on average, or 7% of the gap (34% at worst), where guessing mid-gap is 31% off. That passed our mark. It gave no value for 2 more. For impurities of all sorts it missed our pass mark in Ge, since it lacked over a fifth of the levels and it often mistook the change from one guest to another: 29 levels were 24% of the gap off on average, and mostly too high. The tests of the method as it's run here weren't blind: the calculation, and our rules for which values count, were refined after results on those cases had been seen, though nothing was fitted to them. Formation energies were checked only for 8 interstitial 3d metals in Si, and were 0.43 eV (16%) from measured ones on average, and mostly too low.", "formation_energies": "They are VASP's, all shifted by under 0.01 eV, which is our DFT code's difference from it on single points at a charge of 0, each with its own elements. That is because VASP's PAW files here are lighter."}, "values": {"host_band_gap_in_HSE06_eV": 0.81, "stable_charges": [0], "transition_levels": [], "formation_energy_with_fermi_level_at_valence_band_top_eV": {"+2": 0.82, "+1": 0.32, "0": 0.04}, "formation_energy_with_fermi_level_in_mid_gap_eV": 0.04, "growth_for_these_energies": {"favours_the_defect": "most", "chemical_potentials_from_elements_at_0_K_eV": {"Sb": 0.0, "Bi": -0.37}, "in_equilibrium_with": ["solid Sb₂Se₃ from the Materials Project"]}}, "bader_charges": {"method": "Bader's partition of r²SCAN+rVV10's density in our DFT code, on VASP's structures and spins, in units of e. They are usually much smaller than formal charges.", "by_the_cell's_charge": {"0": {"guest": 1.0, "atom_that_it_replaces": 1.11, "nearest_neighbours": [{"element": "Se", "count": 6, "mean_charge": -0.76, "in_the_perfect_crystal": -0.78}]}}}, "second_code": {"method": "Our DFT code repeated the stable states in r²SCAN+rVV10 as single points on VASP's structures and spins, with its own PAW files and its own energies of the elements. It then searched each for a lower electronic state, with the spin free and the atoms held. The structures, the band edges, any change in a larger supercell and any hydrogen-like estimate are taken from the first calculation, so those aren't checked.", "formation_energy_from_the_elements_in_mid_gap": {"VASP_eV": 0.41, "dft_eV": 0.41, "difference_as_percent": 0.2}, "search_by_charge": {"0": "It found no state more than 0.05 eV lower."}}}, "HSE06": {"method": {"name": "HSE06 supercell at one k-point, with the atoms relaxed from where r²SCAN+rVV10 left them after a search in PBEsol, and corrected for its size, with r²SCAN+rVV10's changes of energy in a larger supercell of 95 atoms at four k-points", "program": "Our DFT code, after the semilocal runs in VASP 6.6.1, with our own scripts for the search, the relaxations and the size correction", "known_error": "As it's run here, against 18 measured levels of s and p elements on a site (13 in Si or Ge), this method was 0.08 eV off on average, or 9% of the gap (36% at worst), and mostly too high, where guessing mid-gap is 32% off. That passed our mark. For impurities of all sorts it missed our pass mark in Ge, since it lacked over a fifth of the levels and it often mistook the change from one guest to another: 30 levels were 24% of the gap off on average, and mostly too high. The tests of the method as it's run here weren't blind: the calculation, and our rules for which values count, were refined after results on those cases had been seen, though nothing was fitted to them."}, "values": {"host_band_gap_eV": 0.84, "stable_charges": [0], "transition_levels": []}}, "DD-RSH-CAM": {"method": {"name": "DD-RSH-CAM supercell at one k-point, with the atoms relaxed from where r²SCAN+rVV10 left them after a search in PBEsol, and corrected for its size, with r²SCAN+rVV10's changes of energy in a larger supercell of 95 atoms at four k-points", "program": "Our DFT code, after the semilocal runs in VASP 6.6.1, with our own scripts for the search, the relaxations and the size correction", "known_error": "As it's run here, against 16 measured levels of s and p elements on a site (13 in Si or Ge), this method was 0.10 eV off on average, or 10% of the gap (42% at worst), and mostly too high, where guessing mid-gap is 31% off. That passed our mark. It gave no value for 2 more. For impurities of all sorts it missed our pass mark in Ge, since it lacked over a fifth of the levels and it often mistook the change from one guest to another: 30 levels were 23% of the gap off on average, and mostly too high. The tests of the method as it's run here weren't blind: the calculation, and our rules for which values count, were refined after results on those cases had been seen, though nothing was fitted to them."}, "values": {"host_band_gap_eV": 0.75, "stable_charges": [0], "transition_levels": []}}}, "agreement": "The functionals r²SCAN+rVV10, HSE06 and DD-RSH-CAM agree that this defect stays neutral, with no donor or acceptor level. These results aren't independent: the hybrids start from r²SCAN+rVV10's structures and spins, or from each other's, and try no other charge, and r²SCAN+rVV10 takes HSE06's band edges.", "formation_energy_from_the_elements_in_mid_gap": {"about": "The guest comes from its element at 0 K, and any atom that it replaces returns to its own, so no compound limits their chemical potentials. The Fermi level is in the middle of HSE06's gap, and each method has its own lowest charge there. The elements have r²SCAN's structures and magnetic orders in each method, but for weak moments and moves worth under 0.05 eV, and any change that r²SCAN found in a larger supercell is added in each. Unless it's noted otherwise, the r²SCAN and rev-vdW-DF2 values are VASP's, shifted by our DFT code's difference from it on single points in r²SCAN. The HSE06 value comes from the same code and supercells as its levels, with no dispersion forces. The rev-vdW-DF2 value comes from single points in VASP on r²SCAN's structures and spins, at each charge within 0.5 eV of the lowest in r²SCAN. HSE06's and rev-vdW-DF2's formation energies haven't been checked against measurements.", "r²SCAN+rVV10": {"program": "VASP, shifted towards our DFT code", "charge": 0, "energy_eV": 0.41}, "HSE06": {"program": "our DFT code", "charge": 0, "energy_eV": 0.34, "by_charge_with_fermi_level_at_valence_band_top_eV": {"0": 0.34}}, "rev-vdW-DF2": {"program": "VASP, shifted towards our DFT code", "charge": 0, "energy_eV": 0.3}, "agreement": {"on_the_sign": "they agree", "spread_eV": 0.11, "spread_as_percent_of_the_mean_size": 31}}, "explaining_quantities": {"about": "These are for the first supercell, and the charges that came out stable, except those whose energy is only an estimate. Each functional relaxes from the last one's structure, and stops once it's predicted to gain under 8 meV more (16 in r²SCAN, after its first step), so distances may be a few hundredths of an Å off its own minimum, or still the last one's. One k-point can split bonds that should be equal, by as much as 6% for a soft centre in a narrow gap, and so a splitting of that size doesn't show a real distortion. A guest's move off its site may be false too. Orbitals are Kohn–Sham ones at the supercell's one k-point, which misses the band edges, and count from that functional's own valence-band top with no correction for the cell's charge, so they aren't transition levels. The nearest atoms needn't all be bonded.", "host_band_edges_on_r²SCAN+rVV10's_structure_with_the_mean_potentials_aligned": {"r²SCAN+rVV10": {"valence_band_top_eV": 0.0, "conduction_band_bottom_eV": 0.59}, "HSE06": {"valence_band_top_eV": -0.17, "conduction_band_bottom_eV": 0.64}}, "host_static_permittivity_in_r²SCAN_principal_values": [14.5, 81.7, 81.7], "r²SCAN+rVV10": {"moments_and_shares": "within VASP's atomic spheres", "nearest_atoms_of_the_replaced_atom_Å": {"Se": [2.84, 2.85, 2.86, 3.07, 3.07, 3.07]}, "by_charge": {"0": {"no_atom_moved_in_this_functional": true, "nearest_atoms_Å": {"Se": [2.74, 2.75, 2.76, 3.06, 3.06, 3.07]}, "guest_off_its_site_Å": 0.02, "largest_move_of_a_host_atom_Å": 0.12, "the_cell's_moment_μB": 0, "highest_filled_orbital": {"eV": -0.26, "percent_on_the_guest": 9}, "lowest_empty_orbital": {"eV": 1.09, "percent_on_the_guest": 2}}}}, "HSE06": {"moments_and_shares": "Hirshfeld's and Voronoi's, in our DFT code", "nearest_atoms_of_the_replaced_atom_Å": {"Se": [2.84, 2.84, 2.85, 3.06, 3.06, 3.07]}, "by_charge": {"0": {"nearest_atoms_Å": {"Se": [2.72, 2.73, 2.74, 3.07, 3.08, 3.08]}, "guest_off_its_site_Å": 0.0, "largest_move_of_a_host_atom_Å": 0.12, "the_cell's_moment_μB": 0, "highest_filled_orbital": {"eV": -0.24, "percent_on_the_guest": 8}, "lowest_empty_orbital": {"eV": 1.38, "percent_on_the_guest": 2}}}}, "DD-RSH-CAM": {"moments_and_shares": "Hirshfeld's and Voronoi's, in our DFT code", "nearest_atoms_of_the_replaced_atom_Å": {"Se": [2.84, 2.84, 2.85, 3.07, 3.07, 3.07]}, "by_charge": {"0": {"no_atom_moved_in_this_functional": true, "nearest_atoms_Å": {"Se": [2.74, 2.74, 2.75, 3.06, 3.06, 3.06]}, "guest_off_its_site_Å": 0.02, "largest_move_of_a_host_atom_Å": 0.12, "the_cell's_moment_μB": 0, "highest_filled_orbital": {"eV": -0.28, "percent_on_the_guest": 8}, "lowest_empty_orbital": {"eV": 1.28, "percent_on_the_guest": 2}}}}}, "structure": {"host": {"relaxed_in": "r²SCAN+rVV10", "relaxed_by": "our DFT code", "cell": {"a": 4.145, "c": 29.28}, "sites": [["Bi", "6c", 0, 0, 0.3994], ["Se", "3a", 0, 0, 0], ["Se", "6c", 0, 0, 0.2143]], "starting_structure": "a measured one from the Crystallography Open Database"}, "defect_in_r²SCAN+rVV10": {"supercell_vectors_Å": [[-10.362, 3.589, 0.0], [-4.145, -4.786, -9.76], [-6.217, -5.982, 9.76]], "the_16_nearest_atoms_from_the_guest_by_charge_Å": {"0": [["Se", -1.97, -1.14, 1.52], ["Se", 1.98, -1.14, 1.52], ["Se", 0.0, 2.3, 1.52], ["Se", 2.07, 1.19, -1.91], ["Se", -2.07, 1.19, -1.91], ["Se", 0.0, -2.4, -1.91], ["Bi", 2.07, 3.57, 0.0], ["Bi", 4.13, 0.01, 0.01], ["Bi", -2.08, 3.56, 0.01], ["Bi", -2.05, -3.58, 0.01], ["Bi", -4.14, 0.01, 0.01], ["Bi", 2.06, -3.59, 0.01], ["Bi", -0.01, 2.38, -3.83], ["Bi", 2.07, -1.2, -3.83], ["Bi", -2.08, -1.21, -3.83], ["Se", 2.06, 1.18, 4.38]]}}}, "notes": {"on all the methods": ["Charges from +2 to −2 were calculated, in a supercell of 50 atoms whose images lie 11.0 Å apart. There, at one mean-value k-point, away from Γ, VASP relaxed 48 defect structures with PBEsol, and then, with r²SCAN+rVV10, the best at each charge that the defect held. A relaxation stops, often at its first step in the second functional, once it is predicted to gain under 4 meV more in the first or 8 meV in the second (16 after its first step), and that gain is counted. One that runs out of steps may have up to 50 meV left. The size correction (after Kumagai and Oba) uses a static permittivity of 15 to 82 by axis. Of the structures in PBEsol, 20 began from random distortions, at charges of +2, +1 and 0. Where PBEsol left other forms near the best there, the lowest few were relaxed in r²SCAN+rVV10 too. Last, two in PBEsol began from the best structure of a nearby charge. That stage, with its finds carried to nearby charges, lowered the first supercell's own state by 0.33 eV at +2.", "An electron that might trap itself beside it wasn't sought.", "At a charge of +2 the larger supercell changed the energy by far more than is usual, so the two cells may have relaxed to different structures, and the energies and levels there are less sure.", "Only the nearest neighbours are listed, so longer bonds may be left out.", "Every value leaves out spin–orbit coupling, which in r²SCAN+rVV10 narrows the host's gap by 0.55 eV (91%).", "The host was relaxed with its symmetry kept. On a coarser k-mesh that both codes took, VASP's gap with the supercell's PAW files differs from our DFT code's in HSE06 by +0.001 eV (+0.1%), and in DD-RSH-CAM by +0.022 eV (+3.0%).", "DD-RSH-CAM's share of exact exchange comes from the electronic permittivity in r²SCAN, and wasn't made self-consistent. Fitted to the screening in the random-phase approximation on r²SCAN's bands, its inverse range is 1.19 Å⁻¹.", "Spin–orbit coupling closes the host's gap in r²SCAN, or nearly does, and may invert its bands, so that gap's change may understate how far the edges move.", "The search can still miss a lower structure. In 91 settled defects of a random sample, twelve further random starting structures at each charge that they held lowered the least energy at some Fermi level by over 0.1 eV in 11, in r²SCAN's first supercell. The median of those falls was 0.4 eV (17% of the gap), and the largest 1.9 eV. Counting unstable charges too, 27 of 424 states fell by over 0.1 eV. This record's values include no such further random structures.", "At a charge of +2, the stage with random starts replaced the search's earlier state, for a gain of under 0.5 eV. That earlier state didn't go on to any larger supercell or hybrid, where it could be the lower. ", "To scale any error here, 0.1 eV is 12% of this crystal's gap in HSE06. The tests and other runs of ours that the methods' notes cite mostly used earlier builds of the programs."], "on r²SCAN+rVV10": ["Aligned by the mean electrostatic potential, HSE06's valence-band top lies 0.17 eV below r²SCAN+rVV10's, and its conduction-band bottom 0.05 eV above r²SCAN+rVV10's, whose gap is 0.59 eV with the supercell's settings. Unless it is said below, a deep level stays put while those edges move, so its depth changes by that edge's shift.", "With r²SCAN+rVV10, VASP also relaxed the states that are stable or nearly so in a larger supercell, of 95 atoms whose images lie 14.3 Å apart, and corrected them likewise. That changed their energies by +0.63 eV at +2, +0.06 eV at +1 and 0.00 eV at 0. In that cell they and the perfect crystal were last relaxed with four k-points in place of one, which by itself changed their energies by up to 0.09 eV, except that a state with a trapped or a widely spread carrier kept one, and takes that change from a state without it. The results include those changes, while the structures are the first cell's. Any other charge takes the change of the nearest one that was repeated. Counting from the valence-band top, the first cell alone gave no level in the gap.", "The defect is neutral at every Fermi level, with no level in the gap. No positive state was found to be stable in the gap (though the crossing (+1/0) lies only 0.28 eV inside the valence band).", "At a charge of 0, it has 6 Se at 2.74 to 3.07 Å, where Bi had 6 Se at 2.85 to 3.08 Å.", "At a charge of +2 it or the atoms near it can rearrange, but the best such structure that was found misses being stable by 0.78 eV where it comes nearest: it has 5 Se at 2.65 to 3.20 Å, where Bi had 6 Se at 2.85 to 3.08 Å (of which 1 Se is now 3.59 Å away), and two Se have formed a bond of 2.39 Å.", "At a charge of +1, where it isn't stable, the last carriers may be the band's own, which only so small a cell holds near the defect.", "The chemical potentials rest on energies at 0 K in r²SCAN+rVV10, by our DFT code, of the elements, the host and any competing phases, each relaxed within its symmetry and searched for lower magnetic states in small cells. Those phases were picked from lists of known and predicted crystals by earlier calculations and learned potentials' estimates, so one may have been missed. Unmeasured cells that seem to be only the host with a little of the guest weren't counted.", "The formation energy depends only on the difference between the two chemical potentials, and other pairs may give the same."], "on HSE06": ["Our DFT code then relaxed the perfect cell and three of the defect's structures in HSE06, on the same lattice but without dispersion forces. The perfect cell's atoms moved by up to 0.03 Å, which gained 0.04 eV, and the defect's structures were given the same moves beforehand. The valence-band top and the gap of 0.84 eV are HSE06's by our DFT code for the crystal's own cell, whose atoms were relaxed likewise, but on a k-mesh and with its symmetry kept. That widened the gap by 0.03 eV.", "At each structure's end our DFT code searched for a lower electronic state, with the net spin free. The atoms were held in that search, so it can miss a state that is lower only once they have moved. For the states that count it found none more than 0.03 eV lower.", "With r²SCAN+rVV10, VASP also relaxed the states that are stable or nearly so in a larger supercell, of 95 atoms whose images lie 14.3 Å apart, and corrected them likewise. That changed their energies by +0.63 eV at +2, +0.06 eV at +1 and 0.00 eV at 0. In that cell they and the perfect crystal were last relaxed with four k-points in place of one, which by itself changed their energies by up to 0.09 eV, except that a state with a trapped or a widely spread carrier kept one, and takes that change from a state without it. HSE06 wasn't run in that cell, and its energies at those charges are given the same changes. Any other charge takes the change of the nearest one that was repeated.", "The defect is neutral at every Fermi level, with no level found in the gap. No positive state was found to be stable in the gap (though the crossing (+1/0) lies only 0.12 eV inside the valence band). No negative state was found to be stable in the gap.", "Counting from the valence-band top, the study from r²SCAN+rVV10's energies, in HSE06's gap of 0.81 eV on r²SCAN's structure, has no level in the gap.", "At a charge of 0, it has 6 Se at 2.72 to 3.08 Å, where Bi had 6 Se at 2.84 to 3.07 Å.", "At a charge of +2 it can rearrange, but the best such structure that was found misses being stable by 0.47 eV where it comes nearest: it has 5 Se at 2.61 to 3.22 Å, where Bi had 6 Se at 2.84 to 3.07 Å (of which 1 Se is now 3.64 Å away), and 2 Se atoms have moved 0.7 Å off their sites, and two Se have formed a bond of 2.35 Å.", "The defect's own relaxation in HSE06 gained 0.05 eV at +2, 0.02 eV at +1 and 0.01 eV at 0."], "on DD-RSH-CAM": ["Our DFT code then relaxed the perfect cell and three of the defect's structures in DD-RSH-CAM, on the same lattice but without dispersion forces. The perfect cell's atoms moved by up to 0.01 Å, which gained 0.01 eV, and the defect's structures were given the same moves beforehand. The valence-band top and the gap of 0.75 eV are DD-RSH-CAM's by our DFT code for the crystal's own cell, whose atoms were relaxed likewise, but on a k-mesh and with its symmetry kept. That widened the gap by 0.02 eV. DD-RSH-CAM's share of exact exchange falls from 100% at short range to 6% at long range, which is the inverse of the crystal's electronic permittivity, and is half way between at 0.4 Å.", "At each structure's end our DFT code searched for a lower electronic state, with the net spin free. The atoms were held in that search, so it can miss a state that is lower only once they have moved. For the states that count it found none more than 0.03 eV lower.", "With r²SCAN+rVV10, VASP also relaxed the states that are stable or nearly so in a larger supercell, of 95 atoms whose images lie 14.3 Å apart, and corrected them likewise. That changed their energies by +0.63 eV at +2, +0.06 eV at +1 and 0.00 eV at 0. In that cell they and the perfect crystal were last relaxed with four k-points in place of one, which by itself changed their energies by up to 0.09 eV, except that a state with a trapped or a widely spread carrier kept one, and takes that change from a state without it. DD-RSH-CAM wasn't run in that cell, and its energies at those charges are given the same changes. Any other charge takes the change of the nearest one that was repeated.", "The defect is neutral at every Fermi level, with no level found in the gap. No positive state was found to be stable in the gap (though the crossing (+1/0) lies only 0.17 eV inside the valence band). No negative state was found to be stable in the gap.", "Counting from the valence-band top, the study from r²SCAN+rVV10's energies, in HSE06's gap of 0.8 eV, has no level in the gap.", "At a charge of 0, it has 6 Se at 2.74 to 3.06 Å, where Bi had 6 Se at 2.85 to 3.08 Å.", "At a charge of +2 it can rearrange, but the best such structure that was found misses being stable by 0.65 eV where it comes nearest: it has 5 Se at 2.62 to 3.21 Å, where Bi had 6 Se at 2.85 to 3.08 Å (of which 1 Se is now 3.62 Å away), and 2 Se atoms have moved 0.7 Å off their sites, and two Se have formed a bond of 2.36 Å.", "The defect's own relaxation in DD-RSH-CAM gained 0.03 eV at +2, 0.01 eV at +1 and 0.00 eV at 0."]}, "run_times": ["HSE06 single point, with a search for lower states, in our DFT code (50 atoms): 181 s on 8 vCPUs (AMD EPYC).", "HSE06 relaxation, with a search for lower states, in our DFT code, 4 runs (50 atoms): 203 to 2,147 s each on 8 vCPUs (AMD EPYC, Intel Xeon).", "HSE06 band edges of the host in our DFT code (5 atoms): 5 s on 16 vCPUs (AMD EPYC).", "HSE06 relaxation of the host's own cell in our DFT code (5 atoms): 45 s on 8 vCPUs (Intel Xeon).", "HSE06 band edges of the host in our DFT code (5 atoms): 14 s on 8 vCPUs (AMD EPYC).", "DD-RSH-CAM single point, with a search for lower states, in our DFT code (50 atoms): 342 s on 8 vCPUs (AMD EPYC).", "DD-RSH-CAM relaxation, with a search for lower states, in our DFT code, 4 runs (50 atoms): 187 to 1,706 s each on 8 vCPUs (AMD EPYC, Intel Xeon).", "DD-RSH-CAM band edges of the host in our DFT code, 2 runs (5 atoms): 8 to 17 s each on 16 vCPUs (AMD EPYC, Intel Xeon).", "DD-RSH-CAM relaxation of the host's own cell in our DFT code (5 atoms): 32 s on 8 vCPUs (AMD EPYC).", "HSE06 single point of a reference in our DFT code, 2 runs (2 atoms): 16 to 18 s each on 8 vCPUs (AMD EPYC).", "r²SCAN+rVV10 single point, with a search for lower states, in our DFT code, 2 runs (50 atoms): 59 to 154 s each on 8 vCPUs (AMD EPYC, Intel Xeon).", "r²SCAN+rVV10 single point of a reference in our DFT code, 2 runs (2 atoms): 10 to 14 s each on 8 vCPUs (AMD EPYC, Intel Xeon)."]}